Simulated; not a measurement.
{"formula": "ZrRhSn", "space_group": "P-62c", "property": "shifts of the vibrations at Γ with pressure", "method": {"name": "harmonic modes at Γ, from force constants by perturbation theory in r²SCAN, in cells with 2% less and more volume, with the shape and atoms relaxed", "program": "The DFT code, with our own scripts for the modes and their slopes", "known_error": "In our only test on a metal, Sb, the slope was nearly twice the measured one, while in 14 insulators without moments, half of 62 measured slopes, all under 10 cm⁻¹ per GPa, were met within 0.4."}, "notes": ["A Grüneisen parameter is −d ln ν/d ln V, and a slope is that times the frequency over the bulk modulus, both at zero pressure and 0 K.", "In our tests, two codes' Grüneisen parameters differed by up to 0.15 for lines above 170 cm⁻¹, and mostly by up to 0.4 for those from 90 to 150, and none under 90 was compared. For a line near 90 cm⁻¹ that pressure softens fast, they were −5.9 and −4.4.", "In our tests on 20 non-magnetic metals in r²SCAN, 1.5 times the k-points along each axis changed the highest line's Grüneisen parameter by 3% or less in 18, and by 10 and 14% in the other two.", "The k-points can move a metal's low modes far: in our tests a denser mesh raised one by half in one metal, and made a large imaginary one real in another.", "The values leave out spin–orbit coupling."], "caution": "Some of these results are doubtful; see the notes after them.", "values": {"highest_mode_slope_cm-1_per_GPa": 2.9, "highest_mode_gruneisen_parameter": 1.83, "least_gruneisen_parameter_of_modes_from_50_cm-1": 1.4, "modes": [{"frequency_cm-1": 80, "symmetry": "A1″", "allowed_in": "neither Raman nor infrared", "gruneisen_parameter": 1.7, "slope_cm-1_per_GPa": 0.9, "kinetic_energy_and_motion": "Rh 69%, Sn 29%"}, {"frequency_cm-1": 82, "symmetry": "E′", "allowed_in": "Raman and infrared", "gruneisen_parameter": 1.6, "slope_cm-1_per_GPa": 0.8, "kinetic_energy_and_motion": "Sn 42%, Zr 37%, Rh 21%"}, {"frequency_cm-1": 83, "symmetry": "A2″", "allowed_in": "infrared", "gruneisen_parameter": 2.6, "slope_cm-1_per_GPa": 1.4, "kinetic_energy_and_motion": "Rh 81%, Sn 16%"}, {"frequency_cm-1": 90, "symmetry": "E″", "allowed_in": "Raman", "gruneisen_parameter": 2.9, "slope_cm-1_per_GPa": 1.7, "kinetic_energy_and_motion": "Sn 49%, Rh 28%, Zr 22%"}, {"frequency_cm-1": 95, "symmetry": "A2′", "allowed_in": "neither Raman nor infrared", "gruneisen_parameter": 2.3, "slope_cm-1_per_GPa": 1.4, "kinetic_energy_and_motion": "Sn 52%, Zr 25%, Rh 23%"}, {"frequency_cm-1": 99, "symmetry": "E′", "allowed_in": "Raman and infrared", "gruneisen_parameter": 1.7, "slope_cm-1_per_GPa": 1.1, "kinetic_energy_and_motion": "Sn 39%, Zr 31%, Rh 30%"}, {"frequency_cm-1": 105, "symmetry": "A1″", "allowed_in": "neither Raman nor infrared", "gruneisen_parameter": 1.6, "slope_cm-1_per_GPa": 1.1, "kinetic_energy_and_motion": "Rh 69%, Sn 30%"}, {"frequency_cm-1": 106, "symmetry": "A1′", "allowed_in": "Raman", "gruneisen_parameter": 1.5, "slope_cm-1_per_GPa": 1.1, "kinetic_energy_and_motion": "Rh 80%, Zr 15%"}, {"frequency_cm-1": 117, "symmetry": "E′", "allowed_in": "Raman and infrared", "gruneisen_parameter": 2.6, "slope_cm-1_per_GPa": 2.0, "kinetic_energy_and_motion": "Zr 54%, Rh 27%, Sn 19%"}, {"frequency_cm-1": 117, "symmetry": "E″", "allowed_in": "Raman", "gruneisen_parameter": 2.4, "slope_cm-1_per_GPa": 1.8, "kinetic_energy_and_motion": "Zr 72%, Sn 27%"}, {"frequency_cm-1": 119, "symmetry": "A1′", "allowed_in": "Raman", "gruneisen_parameter": 2.1, "slope_cm-1_per_GPa": 1.6, "kinetic_energy_and_motion": "Zr 73%, Sn 27%"}, {"frequency_cm-1": 120, "symmetry": "A2′", "allowed_in": "neither Raman nor infrared", "gruneisen_parameter": 1.9, "slope_cm-1_per_GPa": 1.5, "kinetic_energy_and_motion": "Rh 62%, Zr 29%"}, {"frequency_cm-1": 123, "symmetry": "E″", "allowed_in": "Raman", "gruneisen_parameter": 2.0, "slope_cm-1_per_GPa": 1.6, "kinetic_energy_and_motion": "Sn 45%, Rh 41%"}, {"frequency_cm-1": 127, "symmetry": "E′", "allowed_in": "Raman and infrared", "gruneisen_parameter": 2.3, "slope_cm-1_per_GPa": 1.9, "kinetic_energy_and_motion": "Zr 75%, Sn 16%"}, {"frequency_cm-1": 139, "symmetry": "A2″", "allowed_in": "infrared", "gruneisen_parameter": 1.4, "slope_cm-1_per_GPa": 1.2, "kinetic_energy_and_motion": "Sn 74%, Zr 21%"}, {"frequency_cm-1": 145, "symmetry": "E″", "allowed_in": "Raman", "gruneisen_parameter": 1.9, "slope_cm-1_per_GPa": 1.8, "kinetic_energy_and_motion": "Sn 72%, Zr 26%"}, {"frequency_cm-1": 148, "symmetry": "A1′", "allowed_in": "Raman", "gruneisen_parameter": 2.9, "slope_cm-1_per_GPa": 2.8, "kinetic_energy_and_motion": "Zr 69%, Rh 20%"}, {"frequency_cm-1": 154, "symmetry": "E′", "allowed_in": "Raman and infrared", "gruneisen_parameter": 1.8, "slope_cm-1_per_GPa": 1.8, "kinetic_energy_and_motion": "Zr 58%, Rh 41%"}, {"frequency_cm-1": 158, "symmetry": "A2′", "allowed_in": "neither Raman nor infrared", "gruneisen_parameter": 1.7, "slope_cm-1_per_GPa": 1.8, "kinetic_energy_and_motion": "Sn 95%"}, {"frequency_cm-1": 160, "symmetry": "E′", "allowed_in": "Raman and infrared", "gruneisen_parameter": 1.7, "slope_cm-1_per_GPa": 1.8, "kinetic_energy_and_motion": "Rh 85%"}, {"frequency_cm-1": 164, "symmetry": "A2″", "allowed_in": "infrared", "gruneisen_parameter": 2.0, "slope_cm-1_per_GPa": 2.2, "kinetic_energy_and_motion": "Zr 45%, Sn 42%"}, {"frequency_cm-1": 165, "symmetry": "A2′", "allowed_in": "neither Raman nor infrared", "gruneisen_parameter": 2.0, "slope_cm-1_per_GPa": 2.2, "kinetic_energy_and_motion": "Zr 83%"}, {"frequency_cm-1": 167, "symmetry": "E″", "allowed_in": "Raman", "gruneisen_parameter": 1.6, "slope_cm-1_per_GPa": 1.8, "kinetic_energy_and_motion": "Rh 61%, Zr 37%"}, {"frequency_cm-1": 180, "symmetry": "E″", "allowed_in": "Raman", "gruneisen_parameter": 2.01, "slope_cm-1_per_GPa": 2.4, "kinetic_energy_and_motion": "Sn 50%, Rh 49%"}, {"frequency_cm-1": 180, "symmetry": "E′", "allowed_in": "Raman and infrared", "gruneisen_parameter": 2.18, "slope_cm-1_per_GPa": 2.6, "kinetic_energy_and_motion": "Zr 56%, Rh 43%"}, {"frequency_cm-1": 196, "symmetry": "E′", "allowed_in": "Raman and infrared", "gruneisen_parameter": 1.86, "slope_cm-1_per_GPa": 2.4, "kinetic_energy_and_motion": "Sn 47%, Rh 37%, Zr 16%"}, {"frequency_cm-1": 196, "symmetry": "A1″", "allowed_in": "neither Raman nor infrared", "gruneisen_parameter": 1.95, "slope_cm-1_per_GPa": 2.5, "kinetic_energy_and_motion": "Zr 76%, Rh 20%"}, {"frequency_cm-1": 201, "symmetry": "E″", "allowed_in": "Raman", "gruneisen_parameter": 2.26, "slope_cm-1_per_GPa": 3.0, "kinetic_energy_and_motion": "Sn 54%, Zr 28%, Rh 18%"}, {"frequency_cm-1": 205, "symmetry": "A2′", "allowed_in": "neither Raman nor infrared", "gruneisen_parameter": 1.68, "slope_cm-1_per_GPa": 2.2, "kinetic_energy_and_motion": "Zr 62%, Sn 36%"}, {"frequency_cm-1": 207, "symmetry": "E′", "allowed_in": "Raman and infrared", "gruneisen_parameter": 2.13, "slope_cm-1_per_GPa": 2.9, "kinetic_energy_and_motion": "Sn 50%, Rh 46%"}, {"frequency_cm-1": 210, "symmetry": "A1′", "allowed_in": "Raman", "gruneisen_parameter": 1.9, "slope_cm-1_per_GPa": 2.6, "kinetic_energy_and_motion": "Sn 56%, Zr 43%"}, {"frequency_cm-1": 215, "symmetry": "E′", "allowed_in": "Raman and infrared", "gruneisen_parameter": 2.19, "slope_cm-1_per_GPa": 3.1, "kinetic_energy_and_motion": "Sn 42%, Zr 30%, Rh 29%"}, {"frequency_cm-1": 216, "symmetry": "A2″", "allowed_in": "infrared", "gruneisen_parameter": 1.88, "slope_cm-1_per_GPa": 2.6, "kinetic_energy_and_motion": "Rh 68%, Sn 30%"}, {"frequency_cm-1": 247, "symmetry": "A1″", "allowed_in": "neither Raman nor infrared", "gruneisen_parameter": 1.83, "slope_cm-1_per_GPa": 2.9, "kinetic_energy_and_motion": "Rh 42%, Sn 36%, Zr 22%"}], "bulk_modulus_GPa": 153, "percent_change_of_axes_for_1_percent_of_volume": {"a": 0.27, "c": 0.47}}, "structure": {"cell": {"a": 7.352, "c": 7.299}, "sites": [["Zr", "6h", 0.0162, 0.4056, 0.25], ["Rh", "2b", 0, 0, 0.25], ["Rh", "4f", "1/3", "2/3", 0.5355], ["Sn", "6g", 0.7306, 0, 0]], "relaxed_in": "r²SCAN", "starting_structure": "a calculated one from the Materials Project"}, "ground_state": {"method": "r²SCAN", "program": "dft", "energy_above_hull_meV_per_atom": 0, "magnetic_order": "none"}, "notes_on_the_results": {"notes": ["If it's really a metal, free electrons largely hide the infrared lines.", "A separate calculation of its harmonic spectrum, by frozen waves, found no imaginary mode at its own wavevectors."]}, "run_times": {"this_property": ["r²SCAN relaxation in a fixed cell, 5 runs (18 atoms, 7×7×7 k-mesh): from 32 s to 73 s (both of those: 4 steps) on 16 vCPUs, summing to 4.5 min.", "r²SCAN DFPT Γ-point phonons with their ground state, 3 runs (18 atoms, 7×7×7 k-mesh): 41 min to 2.4 h each on 16 vCPUs, summing to 4.9 h.", "Together these used 80 vCPU-hours."]}}